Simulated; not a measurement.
{"formula": "YMnSn2", "space_group": "Pbam", "property": "magnetic ground state among collinear orders", "method": {"name": "r²SCAN", "program": "dft", "known_error": "On metals of V to Ni other than oxides and halides in our tests, it told rightly whether a magnet has a net moment or is an antiferromagnet in 82 of 96, made strong magnets' net moments 14% too large on average, and gave moments to 13 of 22 that have no magnetic order. Its competing phases and elements may have used any of our builds. Put on one zero, their energies agreed within 0.13 meV per atom in nine of ten, but about one magnetic run in fifty ended in another state."}, "notes": ["The moments are spins alone, and a site's is that within a sphere whose radius is about 0.4 of its atom's shortest bond.", "A label such as Mn1 counts that element's sites, in the structure's order.", "The values with spin–orbit coupling rest on a further run, with no atom moved and the spins started along c. All the others leave it out.", "Moments that are too large can reverse the polarisation's sign, as they do in iron.", "In our tests r²SCAN made most magnetic metals' net moments too large, a few by over half. A weak moment can be several times too large, and even a large one may not be real."], "caution": "Some of these results are doubtful; see the notes after them.", "structure": {"cell": {"a": 10.669, "b": 11.708, "c": 8.902}, "sites": [["Y", "4g", 0.1651, 0.1797, 0], ["Y", "8i", 0.1709, 0.4517, 0.2478], ["Mn", "4e", 0, 0, 0.2441], ["Mn", "8i", 0.0836, 0.753, 0.2487], ["Sn", "4g", 0.0403, 0.6188, 0], ["Sn", "4g", 0.1305, 0.8985, 0], ["Sn", "4h", 0.0354, 0.6205, 0.5], ["Sn", "4h", 0.1216, 0.9032, 0.5], ["Sn", "8i", 0.1687, 0.1804, 0.3402]], "relaxed_in": "r²SCAN", "starting_structure": "a calculated one from the Materials Project"}, "values": {"magnetic_order": "ferromagnetic", "kind_of_order_is_decided_in_this_method": true, "net_moment_μB_per_formula_unit": 3.76, "magnetisation_T": 0.47, "site_moments_μB": {"Mn1": 3.95, "Mn2": 3.91, "Sn1": -0.04, "Sn2": -0.09, "Sn3": -0.05, "Sn4": -0.1, "Sn5": -0.06}, "spin_polarisation_at_fermi_level_percent": -9, "with_spin_orbit": {"sizes_of_spin_moments_μB": {"Mn": 3.92}, "net_spin_moment_μB_per_formula_unit": 3.77}, "without_it_on_the_same_k_points": {"sizes_of_spin_moments_μB": {"Mn": 3.92}, "net_spin_moment_μB_per_formula_unit": 3.77}, "list_of_orders": [{"order": "parallel spins", "energy_meV_per_magnetic_atom": 0}, {"order": "spins opposed in none of the Mn1–Mn2 pairs at 3.03 Å, all of the Mn1–Mn1 pairs at 4.35 Å, none of the Mn2–Mn2 pairs at 4.47 Å and all of the Mn1–Mn2 pairs at 5.33 Å", "energy_meV_per_magnetic_atom": 14.2}, {"order": "spins opposed in none of the Mn1–Mn2 pairs at 3.03 Å, all of the Mn1–Mn1 pairs at 4.35 Å, none of the Mn2–Mn2 pairs at 4.47 Å and half of the Mn1–Mn2 pairs at 5.33 Å", "energy_meV_per_magnetic_atom": 17.2}, {"order": "spins opposed in all of the Mn1–Mn2 pairs at 3.03 Å, all of the Mn1–Mn1 pairs at 4.35 Å, all of the Mn2–Mn2 pairs at 4.47 Å and half of the Mn1–Mn2 pairs at 5.33 Å", "energy_meV_per_magnetic_atom": 59}]}, "ground_state": {"method": "r²SCAN", "program": "dft", "energy_above_hull_meV_per_atom": 0}, "notes_on_the_results": {"notes": ["By their coarse meshes of k-points, the list's energies can be several meV off.", "The polarisation is averaged over about 0.1 eV, and is negative since it favours the minority spin.", "This is the lowest state found from 23 collinear starts. The list's distances and energies, per Mn, are from rougher runs with fewer k-points, on the structure relaxed from parallel spins. With the two compared states relaxed and with the full k-points, the best other state lies 5.7 meV per Mn higher. The best other state turns over less often than the simplest orders do, as with two layers up and two down, or unevenly, as with one spin in four. Against parallel spins, the lowest of the simplest lies at +22 meV per Mn with the full k-points. The list leaves out further states, from +29 up."]}}